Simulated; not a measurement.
{"series": "recombinative desorption, as the site changes (reaction: Cl* + H* → HCl(g); crystal: Si₀.₅Ge₀.₅; face: (001)-2×1; cover of the other sites: none; site's atoms: Si and Ge; strain: that of growth on Si)", "what_changes": "the site", "about": "These values are gathered from the members' own records, and the series may have further members that aren't given here. A pair of members is compared in the methods that have both. The methods disagree on it if two put it in opposite orders, each by more than any stated margin, and it's otherwise too close to tell if one is within that margin. Signs are counted likewise. A percentage is null where the mean size is within the margin. Agreement between methods doesn't show that they're right.", "quantities": [{"quantity": "the largest rise on the whole way from the reactants to the products, any desorption included, in eV", "methods_and_checks": ["Plane-wave PAW DFT on slabs in the DFT code, with no zero-point terms. A learned potential proposed the structures, r²SCAN+rVV10 converged them, and any other method is a single point on those. This sort of step missed our check against measurements. Against 6 measured barriers to the desorption of H₂ from Si, Ge and diamond, and of HCl and HBr from Ge, with zero-point terms added and the lowest of our mechanisms for each, r²SCAN+rVV10 was off by 0.33 eV on average (15% of their mean size), and too high in 4. On the same structures the error was 0.34 eV (15%) in HSE06-D3(BJ), 0.43 eV (19%) in rev-vdW-DF2, 0.49 eV (21%) in RPBE. Of 8 differences over 0.3 eV between those cases, r²SCAN+rVV10 had the right sign in 8, and was off by 0.63 eV (39%) on average. Most of the references rest on desorption peaks with an assumed prefactor, and are uncertain by about 15%. The largest misses, on diamond, are each for one mechanism. RPBE has no dispersion term, so can put a state that dispersion binds, as it does a large adsorbed molecule, far too high. The methods' agreement is therefore also counted without it."], "members": [{"member": "at neighbouring atoms of two dimers in one row (Si–Cl and Ge–H)", "note": "Its own record lists a doubt.", "r²SCAN+rVV10": 2.17, "HSE06-D3(BJ)": 2.1, "rev-vdW-DF2": 1.85, "RPBE": 1.55}, {"member": "at the two atoms of one dimer (Si–Cl and Ge–H)", "note": "No saddle was found. Its own record lists a doubt.", "r²SCAN+rVV10": 2.41, "HSE06-D3(BJ)": 2.35, "rev-vdW-DF2": 2.04, "RPBE": 1.78}], "agreement": {"margin": 0.03, "all methods but RPBE": {"on_each_member's_sign": {"agree": 2, "disagree": 0}, "on_each_pair's_order": {"agree": 1, "disagree": 0}}, "all methods": {"on_each_member's_sign": {"agree": 2, "disagree": 0}, "on_each_pair's_order": {"agree": 1, "disagree": 0}}, "HSE06-D3(BJ) against r²SCAN+rVV10": {"on_each_member's_sign": {"agree": 2, "disagree": 0}, "on_each_pair's_order": {"agree": 1, "disagree": 0}, "mean_difference": -0.065, "mean_absolute_difference_as_percent_of_the_mean_size": 2.8, "mean_absolute_difference_in_changes_between_members_as_percent_of_their_mean_size": 4.2}, "rev-vdW-DF2 against r²SCAN+rVV10": {"on_each_member's_sign": {"agree": 2, "disagree": 0}, "on_each_pair's_order": {"agree": 1, "disagree": 0}, "mean_difference": -0.345, "mean_absolute_difference_as_percent_of_the_mean_size": 15.1, "mean_absolute_difference_in_changes_between_members_as_percent_of_their_mean_size": 20.8}, "RPBE against r²SCAN+rVV10": {"on_each_member's_sign": {"agree": 2, "disagree": 0}, "on_each_pair's_order": {"agree": 1, "disagree": 0}, "mean_difference": -0.625, "mean_absolute_difference_as_percent_of_the_mean_size": 27.3, "mean_absolute_difference_in_changes_between_members_as_percent_of_their_mean_size": 4.2}}}, {"quantity": "the reaction energy, in eV", "methods_and_checks": ["Plane-wave PAW DFT on slabs in the DFT code, with no zero-point terms. A learned potential proposed the structures, r²SCAN+rVV10 converged them, and any other method is a single point on those. This sort of step missed our check against measurements. Against 6 measured barriers to the desorption of H₂ from Si, Ge and diamond, and of HCl and HBr from Ge, with zero-point terms added and the lowest of our mechanisms for each, r²SCAN+rVV10 was off by 0.33 eV on average (15% of their mean size), and too high in 4. On the same structures the error was 0.34 eV (15%) in HSE06-D3(BJ), 0.43 eV (19%) in rev-vdW-DF2, 0.49 eV (21%) in RPBE. Of 8 differences over 0.3 eV between those cases, r²SCAN+rVV10 had the right sign in 8, and was off by 0.63 eV (39%) on average. Most of the references rest on desorption peaks with an assumed prefactor, and are uncertain by about 15%. The largest misses, on diamond, are each for one mechanism. RPBE has no dispersion term, so can put a state that dispersion binds, as it does a large adsorbed molecule, far too high. The methods' agreement is therefore also counted without it."], "members": [{"member": "at neighbouring atoms of two dimers in one row (Si–Cl and Ge–H)", "note": "Its own record lists a doubt.", "r²SCAN+rVV10": 2.17, "HSE06-D3(BJ)": 2.1, "rev-vdW-DF2": 1.85, "RPBE": 1.48}, {"member": "at the two atoms of one dimer (Si–Cl and Ge–H)", "note": "Its own record lists a doubt.", "r²SCAN+rVV10": 2.41, "HSE06-D3(BJ)": 2.35, "rev-vdW-DF2": 2.04, "RPBE": 1.71}], "agreement": {"margin": 0.03, "all methods but RPBE": {"on_each_member's_sign": {"agree": 2, "disagree": 0}, "on_each_pair's_order": {"agree": 1, "disagree": 0}}, "all methods": {"on_each_member's_sign": {"agree": 2, "disagree": 0}, "on_each_pair's_order": {"agree": 1, "disagree": 0}}, "HSE06-D3(BJ) against r²SCAN+rVV10": {"on_each_member's_sign": {"agree": 2, "disagree": 0}, "on_each_pair's_order": {"agree": 1, "disagree": 0}, "mean_difference": -0.065, "mean_absolute_difference_as_percent_of_the_mean_size": 2.8, "mean_absolute_difference_in_changes_between_members_as_percent_of_their_mean_size": 4.2}, "rev-vdW-DF2 against r²SCAN+rVV10": {"on_each_member's_sign": {"agree": 2, "disagree": 0}, "on_each_pair's_order": {"agree": 1, "disagree": 0}, "mean_difference": -0.345, "mean_absolute_difference_as_percent_of_the_mean_size": 15.1, "mean_absolute_difference_in_changes_between_members_as_percent_of_their_mean_size": 20.8}, "RPBE against r²SCAN+rVV10": {"on_each_member's_sign": {"agree": 2, "disagree": 0}, "on_each_pair's_order": {"agree": 1, "disagree": 0}, "mean_difference": -0.695, "mean_absolute_difference_as_percent_of_the_mean_size": 30.3, "mean_absolute_difference_in_changes_between_members_as_percent_of_their_mean_size": 4.2}}}]}